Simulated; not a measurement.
{"material": "amorphous Hf₆₇Si₂₆Zr₇ oxide", "family": "amorphous high-κ oxides", "design": {"base": "Hf", "second": "Zr", "second_percent": 7, "third": "Si", "third_percent": 26, "fourth": null, "fourth_percent": 0, "nitrogen": 0}, "nominal_atomic_percent": {"Hf": 22.33, "O": 66.67, "Si": 8.67, "Zr": 2.33}, "method": "One cell of this glass, which learned potentials quenched from the melt and DFT then relaxed. One cell's values scatter about the glass's. Springs kept the hot anions from pairing. So fast a quench leaves more disorder than a real glass has, and the composition may really crystallise or unmix. VASP then calculated the cells in r²SCAN+rVV10 at one k-point, without spin. A learned potential proposes how the ions follow a strain or a field, and directions in which it slides are pinned. That can leave one cell's modulus a fifth too high. The moduli are Voigt's averages, an upper bound. Neighbours are counted within 1.32 times the cation's usual distance to its three nearest anions, and their means are over the cations. The mean bond length averages each kind of bond's median. The formation energy is from the elements' crystals and molecules, with no correction. The electrons' responses are plain r²SCAN's. The spectrum is of independent electrons on a finer mesh, with the empty bands raised by HSE06's shift. Tauc's line is fitted where α is 30,000 to 200,000 per cm, and no gap is given where it ends well below the cells' lowest transitions. The index is at 633 nm, from ε∞ in a finite field, with that spectrum's dispersion.", "check_against_measurements": {"summary": "Against measurements on dense films and bulk glasses of oxides and oxynitrides, this method's mean error, and its root-mean-square error in a change, were: density 1% low and 5% (45 cases); Young's modulus 18% low and 21% (29 cases); index 1% high and 3% (34 cases); dielectric constant κ 3% low and 37% (76 cases); Tauc gap 13% low and 23% (31 cases, and 1 with no value). Over amorphous materials of all sorts, they were 1% high and 2% for 50 bond lengths, and 1% high and 13% for 53 coordination numbers. No formation energy or thermal conductivity was compared.", "properties": {"density": {"bar": "met", "least_change_taken_as_resolved": "12%"}, "Young's modulus": {"bar": "missed, with an error in a change of 21% (23% among films), against a bar of 11% and 64% for predicting no change", "least_change_taken_as_resolved": "26%"}, "refractive index": {"bar": "missed, with an error in a change of 4.1% among films, against a bar of 3.5% and 19% for predicting no change", "least_change_taken_as_resolved": "7%"}, "dielectric constant κ": {"bar": "missed, with an error in a change of 37% (45% among films), against a bar of 15% and 90% for predicting no change", "least_change_taken_as_resolved": "57%"}, "Tauc gap": {"bar": "missed, with an error in a change of 23%, against a bar of 9% and 39% for predicting no change", "least_change_taken_as_resolved": "26%"}, "mean bond length": {"bar": "missed, with an error in a change of 2.7% among films, against a bar of 2% and 22% for predicting no change", "least_change_taken_as_resolved": "4%"}, "mean coordination number": {"bar": "missed, with an error in a change of 13% (15% among films), against a bar of 10% and 69% for predicting no change", "least_change_taken_as_resolved": "17%"}}}, "atoms_in_the_cell": {"Hf": 22, "O": 66, "Si": 8, "Zr": 3}, "density_g_per_cm3": 7.389, "youngs_modulus_gpa": 146.422, "mean_coordination": 5.818, "mean_bond_length_angstrom": 2.029, "formation_energy_ev_per_atom": -3.51, "static_dielectric_constant": 15.009, "refractive_index": 1.97, "tauc_gap_ev": 5.56, "bulk_modulus_gpa": 116.927, "shear_modulus_gpa": 56.696, "electronic_dielectric_constant": 3.781, "hse06_gap_between_levels_at_gamma_ev": 5.253, "failures": [], "structure_from_the_learned_potential": {"cubic_cell_side_angstrom": 10.742, "positions_angstrom": {"Hf": [[0.235, 0.777, 8.257], [1.097, 6.784, 6.752], [0.542, 0.912, 4.067], [2.974, 5.843, 3.611], [5.806, 6.99, 2.835], [6.556, 8.777, 6.457], [7.036, 0.231, 8.996], [8.085, 9.198, 3.636], [4.246, 5.4, 0.103], [9.326, 8.225, 9.167], [0.805, 8.384, 3.649], [1.425, 3.905, 8.769], [3.794, 9.055, 4.677], [9.753, 3.568, 1.478], [6.461, 8.582, 0.233], [3.694, 1.838, 9.621], [0.753, 6.183, 0.64], [9.494, 0.525, 0.671], [8.474, 5.863, 6.484], [8.787, 2.998, 9.001], [9.6, 9.53, 6.246], [3.668, 8.692, 8.688]], "O": [[4.493, 2.208, 7.462], [8.297, 4.172, 10.638], [4.478, 8.627, 6.574], [1.853, 1.875, 8.751], [5.114, 4.83, 7.15], [4.577, 10.316, 3.305], [3.511, 10.72, 8.221], [6.07, 8.402, 4.419], [2.044, 7.981, 7.891], [7.797, 10.182, 5.38], [0.039, 2.69, 4.791], [6.302, 5.131, 1.319], [2.935, 1.977, 0.74], [8.222, 3.171, 2.618], [3.891, 0.422, 5.574], [1.037, 3.875, 1.637], [10.53, 9.479, 8.119], [3.472, 4.358, 1.887], [7.275, 8.175, 2.079], [1.912, 5.091, 7.38], [0.909, 9.333, 1.797], [0.227, 4.865, 10.001], [2.438, 2.114, 3.231], [8.321, 9.579, 10.465], [0.221, 7.968, 10.488], [7.974, 0.089, 2.364], [7.455, 4.344, 5.356], [1.946, 9.994, 4.237], [10.429, 1.413, 2.292], [10.488, 2.892, 7.98], [9.098, 0.86, 8.965], [5.843, 10.291, 0.987], [9.517, 5.747, 1.396], [0.098, 8.138, 5.574], [9.821, 6.824, 7.82], [7.241, 2.094, 8.04], [10.054, 4.864, 3.526], [5.1, 7.228, 0.848], [6.701, 6.856, 7.434], [2.328, 7.293, 5.013], [5.826, 1.92, 2.337], [8.275, 7.748, 5.608], [7.97, 4.48, 7.842], [6.054, 5.111, 9.586], [10.023, 2.343, 10.687], [5.608, 2.624, 4.838], [5.474, 1.177, 9.769], [7.783, 6.9, 10.299], [2.567, 6.309, 0.059], [5.975, 0.019, 7.145], [5.003, 5.336, 3.763], [1.36, 6.648, 2.575], [7.631, 5.912, 3.395], [0.425, 10.616, 10.351], [1.779, 4.621, 4.577], [5.767, 9.144, 9.166], [3.407, 3.886, 9.679], [0.058, 0.471, 6.238], [10.028, 9.986, 4.034], [2.678, 9.19, 10.381], [9.596, 7.643, 3.216], [10.349, 5.212, 5.941], [4.395, 6.731, 8.932], [7.626, 1.366, 0.272], [8.082, 9.26, 7.818], [3.9, 7.652, 3.165]], "Si": [[1.198, 9.306, 0.218], [9.16, 6.114, 2.941], [5.581, 5.941, 8.183], [6.701, 0.794, 1.519], [0.218, 4.269, 4.764], [4.464, 0.636, 7.071], [2.425, 3.049, 1.826], [7.254, 5.396, 10.722]], "Zr": [[6.65, 3.914, 3.488], [6.256, 3.289, 6.729], [4.337, 1.377, 3.749]]}}, "structure_relaxed_by_dft": {"cubic_cell_side_angstrom": 10.719, "positions_angstrom": {"Hf": [[0.257, 0.775, 8.22], [1.091, 6.771, 6.733], [0.534, 0.911, 4.066], [2.958, 5.841, 3.609], [5.78, 6.997, 2.849], [6.53, 8.769, 6.471], [7.044, 0.236, 8.981], [8.064, 9.191, 3.639], [4.255, 5.374, 0.115], [9.323, 8.206, 9.155], [0.787, 8.371, 3.628], [1.44, 3.89, 8.729], [3.783, 9.034, 4.68], [9.725, 3.53, 1.481], [6.467, 8.547, 0.228], [3.688, 1.823, 9.614], [0.757, 6.127, 0.634], [9.518, 0.507, 0.669], [8.434, 5.856, 6.469], [8.796, 2.988, 8.975], [9.575, 9.504, 6.235], [3.661, 8.659, 8.69]], "O": [[4.485, 2.204, 7.451], [8.289, 4.137, 10.621], [4.451, 8.612, 6.59], [1.874, 1.867, 8.707], [5.105, 4.822, 7.119], [4.605, 10.289, 3.309], [3.504, 10.686, 8.225], [6.026, 8.368, 4.447], [2.026, 7.944, 7.915], [7.765, 10.169, 5.382], [0.008, 2.682, 4.791], [6.291, 5.098, 1.32], [2.908, 1.963, 0.749], [8.185, 3.165, 2.615], [3.851, 0.414, 5.569], [1.04, 3.914, 1.599], [10.517, 9.456, 8.086], [3.478, 4.335, 1.901], [7.247, 8.169, 2.092], [1.916, 5.077, 7.337], [0.785, 9.39, 1.781], [0.217, 4.865, 9.925], [2.395, 2.112, 3.231], [8.319, 9.553, 10.444], [0.239, 7.941, 10.468], [7.958, 0.098, 2.364], [7.433, 4.34, 5.345], [1.943, 9.977, 4.187], [10.389, 1.454, 2.289], [10.489, 2.88, 7.941], [9.096, 0.853, 8.931], [5.853, 10.271, 0.954], [9.49, 5.725, 1.378], [0.106, 8.122, 5.549], [9.794, 6.826, 7.788], [7.246, 2.084, 8.017], [10.027, 4.85, 3.508], [5.098, 7.205, 0.853], [6.688, 6.848, 7.429], [2.339, 7.288, 5.018], [5.802, 1.919, 2.312], [8.262, 7.749, 5.592], [7.952, 4.477, 7.84], [6.051, 5.091, 9.567], [10.038, 2.324, 10.648], [5.597, 2.604, 4.824], [5.478, 1.19, 9.749], [7.78, 6.875, 10.279], [2.578, 6.296, 0.09], [5.957, 0.022, 7.133], [4.98, 5.339, 3.765], [1.347, 6.656, 2.568], [7.602, 5.904, 3.388], [0.45, 10.6, 10.284], [1.758, 4.617, 4.565], [5.761, 9.106, 9.14], [3.414, 3.875, 9.663], [0.088, 0.462, 6.202], [9.991, 9.966, 4.029], [2.69, 9.169, 10.405], [9.565, 7.631, 3.201], [10.307, 5.213, 5.928], [4.383, 6.704, 8.927], [7.647, 1.365, 0.263], [8.067, 9.242, 7.816], [3.869, 7.647, 3.146]], "Si": [[1.19, 9.289, 0.22], [9.131, 6.102, 2.922], [5.569, 5.92, 8.168], [6.699, 0.803, 1.502], [0.199, 4.258, 4.76], [4.442, 0.63, 7.061], [2.407, 3.05, 1.829], [7.253, 5.368, 10.706]], "Zr": [[6.617, 3.906, 3.474], [6.241, 3.266, 6.715], [4.318, 1.371, 3.733]]}}, "run_times": ["melt and quench on the learned potential PET-MAD-S 1.6, 6 runs (99 to 102 atoms): 4,105 to 4,655 s each on 4 vCPUs (Intel Xeon).", "r²SCAN+rVV10 relaxation in VASP, 6 runs (99 to 102 atoms): 333 to 1,323 s each on 16 vCPUs (AMD EPYC, Intel Xeon).", "r²SCAN response to a field in VASP, 4 runs (99 to 102 atoms): 865 to 2,069 s each on 16 vCPUs (AMD EPYC, Intel Xeon).", "r²SCAN+rVV10 force constants in VASP, 4 runs (99 to 102 atoms): 482 to 762 s each on 16 vCPUs (AMD EPYC, Intel Xeon).", "r²SCAN+rVV10 elastic constants in VASP, 6 runs (99 to 102 atoms): 737 to 1,438 s each on 16 vCPUs (AMD EPYC, Intel Xeon).", "HSE06 levels in VASP, 4 runs (99 to 102 atoms): 147 to 287 s each on 16 vCPUs (AMD EPYC, Intel Xeon).", "r²SCAN optical spectrum in VASP, 4 runs (99 to 102 atoms): 454 to 1,005 s each on 16 vCPUs (AMD EPYC, Intel Xeon).", "r²SCAN response to a field in VASP (again, by damped steps, as the Born charges had missed their sum rule) (99 atoms): 2,110 s on 16 vCPUs (Intel Xeon)."]}